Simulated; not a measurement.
{"formula": "ScNbAl4", "space_group": "F-43m", "property": "Bader charges", "method": {"name": "r²SCAN, with Bader's analysis of the density", "program": "our DFT code", "known_error": "In our tests on over 100 crystals, our DFT code's and VASP's mean charges of an element differed by 0.01 e in the median, and by about 0.3 e at most, in perchlorates, where our DFT code's match a calculation with all the electrons."}, "notes": ["A Bader charge is not an oxidation state: in a salt it's usually smaller, and in an alloy it also counts how the atoms share the space.", "Our own script averages the atoms' charges, and gives any maximum of the density on a bond between two like atoms of a non-metal or metalloid to those atoms.", "Electrons between the atoms, as in an electride, count as an atom's unless the density has a maximum there."], "caution": "The crystal's structure or ground state is in some doubt; see the notes after the results.", "structure": {"cell": {"a": 7.374}, "sites": [["Sc", "4a", 0, 0, 0], ["Nb", "4c", 0.25, 0.25, 0.25], ["Al", "16e", 0.6247, 0.6247, 0.6247]], "relaxed_in": "r²SCAN", "starting_structure": "a calculated one from the Alexandria database"}, "values": {"mean_charges_e": {"Sc": 1.42, "Nb": 0.07, "Al": -0.37}, "mean_basin_volumes_Å3": {"Sc": 11.6, "Nb": 21.0, "Al": 16.9}}, "ground_state": {"method": "r²SCAN", "program": "our DFT code", "energy_above_hull_meV_per_atom": 25, "magnetic_order": "none"}, "notes_on_the_results": {"notes": ["The remaining notes are on the crystal's structure and ground state.", "The ground state's bands, in r²SCAN, touch or overlap only slightly, and that functional can close a real gap."]}, "run_times": {"this_property": ["Our DFT code, r²SCAN single point with Bader charges (6 atoms, 1,024 k-points): 18 s on 4 vCPUs (AMD EPYC)."]}}